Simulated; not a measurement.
{"formula": "NbWCo", "space_group": "Fddd", "property": "plasma frequency and Fermi velocity", "method": {"name": "r²SCAN", "program": "The DFT code and BoltzTraP2 26.3.1", "known_error": "In our tests on 28 metals, its plasma frequencies missed the measured ones by 13% in the median and were mostly too high, most of all in the magnets Fe and FeSn, at 1.7 and 2.6 times the measured."}, "notes": ["BoltzTraP2 interpolated the bands from 1409 irreducible k-points. The sums over the Fermi surface are at 300 K, without spin–orbit coupling. The plasma frequency is Drude's, unscreened. All electrons are taken to have one mean free path λ, which isn't calculated. Correlations that make electrons heavier are left out.", "The remaining notes are on the crystal's structure and ground state.", "r²SCAN puts the magnetic metals Cr, Fe and Co too low in energy beside many of their compounds, so one that has been made can seem unstable, most of all where that element is among its competing phases."], "values": {"plasma_frequency_eV": 2.68, "rms_fermi_velocity_1e5_m_per_s": 1.95, "resistivity_times_mean_free_path_1e-16_ohm_m2": 14.7, "lowest_plasma_frequency_eV": 2.09, "highest_plasma_frequency_eV": 3.16, "resistivity_times_mean_free_path_along_best_axis_1e-16_ohm_m2": 11.2, "resistivity_times_mean_free_path_along_worst_axis_1e-16_ohm_m2": 22.0}, "structure": {"origin_choice": 2, "cell": {"a": 4.888, "b": 8.403, "c": 17.102}, "sites": [["Nb", "16g", 0.125, 0.125, 0.045], ["W", "16f", 0.125, 0.4536, 0.125], ["Co", "16g", 0.125, 0.125, 0.5017]], "relaxed_in": "r²SCAN", "starting_structure": "a calculated one from the Alexandria database"}, "ground_state": {"method": "r²SCAN", "program": "dft", "energy_above_hull_meV_per_atom": 107, "magnetic_order": "none"}, "notes_on_the_results": {"notes": ["The plasma frequency is 3.16 eV along b, 2.69 along a and 2.09 along c, with a root mean square of 2.68. On their own k-mesh, these sums have 1.07 states per eV and atom at the Fermi level.", "The resistivity times λ is 11.2 × 10⁻¹⁶ Ω m² along b, 14.5 along a and 22.0 along c, with a harmonic mean of 14.7."]}, "run_times": {"this_property": ["r²SCAN single point with band energies, 8 runs (12 atoms, 256 k-points): from 10 s (bands at 207 k-points) to 38 s (bands at 704 k-points) on 16 vCPUs, summing to 3.2 min.", "BoltzTraP2, band interpolation and Boltzmann transport, 4 runs (12 atoms, 8 bands): from 5 s (88 irreducible k-points) to 18 s (1,409 irreducible k-points) on 4 vCPUs (AMD EPYC), summing to 36 s.", "Together these used 54 vCPU-minutes."]}}